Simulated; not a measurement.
{"formula": "HfNb2Al2", "space_group": "P4/mbm", "property": "orbital make-up of the electronic states", "method": {"name": "r²SCAN, with Löwdin's projections of the states", "program": "our DFT code", "known_error": "In our tests on 61 crystals, our DFT code and VASP agreed within 0.05 eV on a centre and 1 point on a share nine times in ten, but another choice of orbitals often changes a share by 10 to 60% of itself, and typically moves a centre by 0.1 eV, or by 0.3 for an early metal's d and 0.7 for a metal's p."}, "notes": ["Our DFT code projects the states on free atoms' orbitals, made orthogonal by Löwdin's method, and our own script averages over energy, so counts and shares are approximate.", "A shell's centre is the mean energy of the middle 80% of its filled states, over all its element's atoms, and its marks are the means around their 10% and 90% points. Its count includes its share of the bonds, so a formally empty shell has one too.", "Energies are from the Fermi level, and states are counted down to −17 eV. A shell may have gaps between its marks, so its centre is a mean and needn't be a level. Weight in a distant band can pull a mark far out, and the centre too.", "Densities of states are of both spins, and are converged to about 5%, except beside narrow peaks and in dips. Those at the Fermi level are averaged over about 0.1 eV, so beside a steep edge they take in its tail.", "The rest of the states lies in shells that aren't named, such as most elements' outer s, or in no orbital, as between the atoms. Most metals' empty p shells aren't projected on, so their neighbours' counts and shares take in part of that weight.", "These states are calculated without spin–orbit coupling, which would split Hf 5d."], "structure": {"cell": {"a": 7.196, "c": 3.444}, "sites": [["Hf", "2a", 0, 0, 0], ["Nb", "4h", 0.1739, 0.6739, 0.5], ["Al", "4g", 0.3766, 0.8766, 0]], "relaxed_in": "r²SCAN", "starting_structure": "a calculated one from the Alexandria database"}, "values": {"filled_shells": {"Hf 5d": {"electrons_per_atom": 2.9, "centre_eV": -1.48, "lower_mark_eV": -4.1, "upper_mark_eV": -0.3}, "Nb 4d": {"electrons_per_atom": 4.4, "centre_eV": -1.55, "lower_mark_eV": -4.2, "upper_mark_eV": -0.4}, "Al 3p": {"electrons_per_atom": 2.2, "centre_eV": -2.39, "lower_mark_eV": -5.4, "upper_mark_eV": -0.8}}, "states_at_the_fermi_level_per_eV_per_atom": 0.56, "mean_states_per_eV_per_atom_in_ranges_from_the_fermi_level": {"−1.5 to 0 eV": 1.14, "−0.3 to 0 eV": 0.74, "0 to 0.3 eV": 0.49, "0 to 1.5 eV": 0.41}, "shares_at_the_fermi_level_percent": {"Nb 4d": 63, "Hf 5d": 22, "Al 3p": 7, "the rest": 8}, "states_at_the_fermi_level_per_eV_per_atom_of_its_element": {"Hf 5d": 0.61, "Nb 4d": 0.89, "Al 3p": 0.094}}, "ground_state": {"method": "r²SCAN", "program": "our DFT code", "energy_above_hull_meV_per_atom": 50, "magnetic_order": "none"}, "notes_on_the_results": {"notes": ["Within 1.5 eV of the Fermi level the density of states, per eV and atom and averaged over about 0.1 eV, is highest (1.54) at −0.85 eV. It stays above half of that from −2.08 to −0.18 eV, which reaches beyond those 1.5 eV. Within 1.5 eV of the Fermi level it is lowest (0.32) at +0.65 eV."]}, "run_times": {"this_property": ["Our DFT code, r²SCAN single point with density of states (10 atoms, 250 k-points, 1,539-point k-mesh for the density of states): 14 s on 16 vCPUs (AMD EPYC)."]}}